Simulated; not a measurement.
{"title": "Co-reactant's ligand exchange, on α-cristobalite SiO₂(101) with 4.9 single silanols per nm²: first SiMe₂(NMe₂)₂ binds at O–H and loses NMe₂ as HNMe₂; and in this step N₂H₄ replaces the grafted group's NMe₂ with NHNH₂, releasing HNMe₂", "sort": "co-reactant's ligand exchange", "process": "Steps of this sort occur in a co-reactant's half-cycle of atomic layer deposition. These molecules and this surface are one of many combinations that were calculated for comparison, and need not be a working process.", "equation": "O–SiMe₂(NMe₂)* + N₂H₄ → O–SiMe₂(NHNH₂)* + HNMe₂", "notation": "A star marks what is bound to the surface. The atoms before a grafted atom count the surface's hydrogens that its ligands have taken, and it may be bonded to more. Me is methyl and NMe₂ is dimethylamido.", "surface": "α-cristobalite SiO₂(101) with 4.9 single silanols per nm², carrying the product of O–H* + SiMe₂(NMe₂)₂ → O–SiMe₂(NMe₂)* + HNMe₂. Its Si atom is bonded to one O of the face's own", "molecules": ["SiMe₂(NMe₂)₂, bis(dimethylamino)dimethylsilane", "N₂H₄, hydrazine", "HNMe₂, dimethylamine"], "series": [{"series": "on α-cristobalite SiO₂(101) with 4.9 single silanols per nm²: first a precursor of Si binds at O–H and loses NMe₂ as HNMe₂; and in this step N₂H₄ replaces the grafted group's NMe₂ with NHNH₂, releasing HNMe₂", "what_changes": "the rest of the precursor", "here": "SiMe₂(NMe₂)₂"}, {"series": "on α-cristobalite SiO₂(101) with 4.9 single silanols per nm²: first SiMe₂(NMe₂)₂ binds at O–H and loses NMe₂ as HNMe₂; and in this step HY replaces the grafted group's NMe₂ with Y, releasing HNMe₂", "what_changes": "the molecule HY", "here": "N₂H₄"}], "method": {"slab": "The slab was cut from the bulk crystal, with two sheets of tetrahedra. Its lowest layers are held at the bulk's places, and their cut bonds are capped with H. Its top was annealed with the learned potential PET-MAD-S 1.6, and r²SCAN+rVV10 then chose among several forms. The cell has r²SCAN+rVV10's own lattice constants. For this record DFT relaxed all but the 40 held atoms of the slab's 129 (Si₃₃C₄H₂₇NO₆₄), in a periodic cell of 12.86 by 12.86 Å at 99° (1.63 nm²) that is 25 Å high.", "dft": "Plane-wave PAW DFT in our DFT code, with a cutoff of 540 eV (around which the plane waves fade out), the Γ point alone, Gaussian smearing of 0.01 eV and a dipole correction. Each gas is one molecule in a box, at the same cutoff. Structures were converged on r²SCAN+rVV10's own forces, to 0.03 eV/Å unless a doubt says otherwise, by our optimiser, in which a learned potential only chooses the next point. Each energy is then a single point with a search for lower electronic states, magnetic ones included. The values in HSE06-D3(BJ), rev-vdW-DF2, RPBE and ωB97M-V are such single points on r²SCAN+rVV10's structures, and not those methods' own minima or saddles. RPBE has no dispersion term, so can put a state that dispersion binds, as it does a large adsorbed molecule, far too high.", "search": "Paths were searched with the potential PET-MAD (PET-MAD-S 1.6, learned from r²SCAN without spin), with D3(BJ) added. From 3 choices of reacting atoms it relaxed 218 poses with the bonds half made, tried to climb from 32 of them to saddles, and drove the bonds from 20 other starts, and found 36 paths, repeats included. The choices were of these sorts: at the grafted Si, with the molecule's hydrogen going straight to the NMe₂; at the grafted Si, with the molecule's proton passed on by an OH bonded to one Si. A second learned potential made 168 further searches for saddles and relaxed 200 poses of the adsorbed gas. The path that is given began as the second potential's proposal. 5 of the lowest paths were then tried in DFT. The record gives one that runs downhill from the gas if there is one, and otherwise the lowest, preferring those without side reactions. Each saddle has a negative curvature in DFT, and was followed down on both sides. A lower path, or another reaction altogether, may exist. Any barrier between the gas and the path's start wasn't searched for in DFT.", "clusters": "A value “on a cluster” is the slab's in ωB97M-V, plus the named method's less ωB97M-V's on C4H21N3O2Si2, which is cut from each structure around the reacting atoms, with H on its 4 cut bonds. A gas is its own cluster. Those runs are our DFT code's, all-electron and scalar-relativistic, with the functionals in x2c-TZVPPall with added diffuse functions, and with no counterpoise correction. CCSD(T) is on restricted Hartree–Fock orbitals, with a frozen core and frozen natural orbitals, in x2c-TZVPPall, and MP2 adds the step to x2c-QZVPPall with diffuse functions, without extrapolating. Whatever the cluster leaves out, such as most of a molecule's binding by dispersion, stays the hybrid's. As a test of the cut, the change from r²SCAN+rVV10 to ωB97M-V in the barrier differs by 0.17 eV between cluster and slab, or 13% of that value.", "zero_point_terms": "They are harmonic, from the vibrations of 14 atoms at and around the reacting bonds, with all the others held. Each is for r²SCAN+rVV10's own states, and needn't suit a method whose value is between others. None is given for a value whose free molecule isn't wholly among those atoms.", "warnings": "The optimiser's points go through the program's interface for dynamics, which can warn of a trajectory's energy whenever the search jumps to an unrelated structure. A real change of electronic state at a given structure shows against its single point, and is then listed as a doubt."}, "known_errors": ["This sort of step missed our check against measurements. Against 4 measured apparent activation energies, of silanes with silica's OH and of water with Al–CH₃, with zero-point terms added, r²SCAN+rVV10 was off by 0.27 eV on average (31% of their mean size), and too low in 2. On the same structures the error was 0.26 eV (30%) in HSE06-D3(BJ), 0.28 eV (33%) in rev-vdW-DF2, 0.48 eV (56%) in RPBE. Of 5 differences over 0.3 eV between those cases, r²SCAN+rVV10 had the right sign in 3, and was off by 0.45 eV (55%) on average. One reference was measured in supercritical CO₂, and one is our slope through two measured rates. No barrier of a metal precursor, or on a nitride, was checked. As a rough test of energies, one molecule's ligand exchanges in r²SCAN+rVV10 released this share of a whole cycle's measured heat, which includes the film's condensation: 72% for Al₂O₃.", "In 97 random steps of this kind, searched with one potential, a second search with twice the tries found a path more than 0.1 eV lower, or one with no barrier, in 16, where barriers averaged 0.9 eV. Three slower ones hadn't ended, and neither search can find a mechanism that wasn't among its routes.", "On our structures, mostly of non-metals, VASP's single points repeated 133 of r²SCAN+rVV10's barriers to 0.008 eV on average (1% of their mean size), and 159 reaction energies to 0.012 eV (1%). A finer k-mesh moved such values by under 0.01 eV on average (under 1%), and by 0.17 eV at most.", "Energies are electronic ones, extrapolated to no smearing, with no zero-point, thermal or entropy terms and no spin–orbit coupling. They hold for this slab and coverage, and the slab's size wasn't varied for this case."], "doubts": ["Some of these results are doubtful; see the notes after them."], "reacting_bonds": {"site_and_mechanism": "at the grafted Si, with the molecule's proton passed on by an OH bonded to one Si", "bonds_to_form": ["Si112–N130", "H132–O106", "H109–N122"], "bonds_to_break": ["N130–H132", "O106–H109"], "bonds_free_to_break_or_stay": ["Si112–N122"]}, "outcome": "Three saddles were found on the path.", "values": [{"quantity": "barrier", "definition": "The energy of saddle 3 less that of the adsorbed complex. It's the path's largest rise from a minimum to a later saddle. The path itself starts 0.73 eV above the latter, and no barrier between those two was calculated.", "eV": {"r²SCAN+rVV10": 1.29, "CCSD(T) on a cluster": 1.28, "HSE06-D3(BJ)": 1.43, "rev-vdW-DF2": 1.32, "RPBE": 1.56, "ωB97M-V": 1.31}, "agreement": "The slab's 4 methods with dispersion span 0.14 eV, or 11% of r²SCAN+rVV10's value.", "zero_point_term_to_add_eV": {"r²SCAN+rVV10": -0.08}}, {"quantity": "saddle's energy from the gas", "definition": "The energy of saddle 3 less that of the reactants apart. It's negative where the saddle lies below the gas's level.", "eV": {"r²SCAN+rVV10": 0.41, "CCSD(T) on a cluster": 0.49, "HSE06-D3(BJ)": 0.56, "rev-vdW-DF2": 0.47, "RPBE": 1.21, "ωB97M-V": 0.52}, "agreement": "The slab's 4 methods with dispersion agree on the sign, and span 0.15 eV, or 37% of r²SCAN+rVV10's value. RPBE, without dispersion, has the same sign as r²SCAN+rVV10."}, {"quantity": "reverse barrier", "definition": "The energy of saddle 3 less that of the path's end. It's the largest such rise on the way back from the path's end.", "eV": {"r²SCAN+rVV10": 0.55, "CCSD(T) on a cluster": 0.64, "HSE06-D3(BJ)": 0.71, "rev-vdW-DF2": 0.57, "RPBE": 1.1, "ωB97M-V": 0.67}, "agreement": "The slab's 4 methods with dispersion span 0.16 eV, or 29% of r²SCAN+rVV10's value.", "zero_point_term_to_add_eV": {"r²SCAN+rVV10": -0.06}}, {"quantity": "adsorption energy", "definition": "The energy of the adsorbed complex less that of the reactants apart. It's negative where the gas binds, before it reacts. Only places near the reacting sites were searched.", "eV": {"r²SCAN+rVV10": -0.88, "CCSD(T) on a cluster": -0.8, "HSE06-D3(BJ)": -0.88, "rev-vdW-DF2": -0.84, "RPBE": -0.35, "ωB97M-V": -0.79}, "agreement": "The slab's 4 methods with dispersion agree on the sign, and span 0.09 eV, or 10% of r²SCAN+rVV10's value. RPBE, without dispersion, has the same sign as r²SCAN+rVV10."}, {"quantity": "reaction energy", "definition": "The energy of the products apart less that of the reactants apart. It's negative where the step releases energy. The surface after was relaxed from this path's end, and may not be in its lowest form.", "eV": {"r²SCAN+rVV10": 0.24, "CCSD(T) on a cluster": 0.24, "HSE06-D3(BJ)": 0.25, "rev-vdW-DF2": 0.26, "RPBE": -0.03, "ωB97M-V": 0.25}, "agreement": "The slab's 4 methods with dispersion agree on the sign, and span 0.02 eV, or 8% of r²SCAN+rVV10's value."}, {"quantity": "reaction energy to the lowest product found", "definition": "The same equation's energy, to the lowest product of a separate search over sites and conformers, which a learned potential proposed and DFT relaxed. No path to that product was calculated. This case's series take this value. Its route or site, before it relaxed: at the grafted Si, with the molecule's hydrogen going straight to the NMe₂. In it Si112 is bonded to O105, N130, C117 and C113; N130 is bonded to H133, N131 and Si112.", "eV": {"r²SCAN+rVV10": -0.11, "HSE06-D3(BJ)": -0.12, "rev-vdW-DF2": -0.07, "RPBE": -0.29, "ωB97M-V": -0.1}, "agreement": "The slab's 4 methods with dispersion agree on the sign, and span 0.05 eV, or 45% of r²SCAN+rVV10's value. RPBE, without dispersion, has the same sign as r²SCAN+rVV10."}, {"quantity": "reaction energy before anything leaves", "definition": "The energy of the path's end less that of the reactants apart.", "eV": {"r²SCAN+rVV10": -0.15, "CCSD(T) on a cluster": -0.15, "HSE06-D3(BJ)": -0.16, "rev-vdW-DF2": -0.1, "RPBE": 0.11, "ωB97M-V": -0.15}, "agreement": "The slab's 4 methods with dispersion agree on the sign, and span 0.06 eV, or 40% of r²SCAN+rVV10's value. RPBE, without dispersion, has the opposite sign to r²SCAN+rVV10."}, {"quantity": "desorption energy of what leaves", "definition": "The energy of the products apart less that of the path's end. It includes the surface's relaxation afterwards, and no barrier to it was searched for.", "eV": {"r²SCAN+rVV10": 0.38, "CCSD(T) on a cluster": 0.4, "HSE06-D3(BJ)": 0.41, "rev-vdW-DF2": 0.36, "RPBE": -0.14, "ωB97M-V": 0.4}, "agreement": "The slab's 4 methods with dispersion agree on the sign, and span 0.05 eV, or 13% of r²SCAN+rVV10's value. RPBE, without dispersion, has the opposite sign to r²SCAN+rVV10."}], "rate_constants": {"about": "log₁₀ of rates in s⁻¹ over one saddle at one site, by harmonic transition-state theory. Each takes its method's energies, and r²SCAN+rVV10's quantum vibrations of the atoms that the zero-point terms cover, with those under 50 cm⁻¹ raised to that. The spread is that of the methods with dispersion. It isn't the whole error, since tunnelling, other paths, anharmonic motion and the other atoms' entropy are left out. None is given where a barrier is too low for the theory, or from a molecule that the method binds by under 3kT. They haven't been checked against measurements, and aren't rates of growth or etching.", "tables": [{"of": "From the adsorbed complex over saddle 3. The molecule can desorb instead, so this doesn't rank gases by how readily they react.", "rates": [{"celsius": 100, "log10_per_second": {"r²SCAN+rVV10": -3.9, "CCSD(T) on a cluster": -3.9, "HSE06-D3(BJ)": -5.9, "rev-vdW-DF2": -4.3, "RPBE": -7.6, "ωB97M-V": -4.3}, "spread_in_decades": 2.0}, {"celsius": 200, "log10_per_second": {"r²SCAN+rVV10": -0.5, "CCSD(T) on a cluster": -0.5, "HSE06-D3(BJ)": -2.1, "rev-vdW-DF2": -0.8, "RPBE": -3.4, "ωB97M-V": -0.8}, "spread_in_decades": 1.6}, {"celsius": 300, "log10_per_second": {"r²SCAN+rVV10": 1.7, "CCSD(T) on a cluster": 1.7, "HSE06-D3(BJ)": 0.4, "rev-vdW-DF2": 1.4, "RPBE": -0.7, "ωB97M-V": 1.5}, "spread_in_decades": 1.3}, {"celsius": 400, "log10_per_second": {"r²SCAN+rVV10": 3.3, "CCSD(T) on a cluster": 3.3, "HSE06-D3(BJ)": 2.2, "rev-vdW-DF2": 3.0, "RPBE": 1.2, "ωB97M-V": 3.1}, "spread_in_decades": 1.1}]}, {"of": "Backwards from the path's end over saddle 3. The molecule can desorb instead, so this doesn't rank gases by how readily they react.", "rates": [{"celsius": 100, "log10_per_second": {"r²SCAN+rVV10": 6.0, "CCSD(T) on a cluster": 4.7, "HSE06-D3(BJ)": 3.8, "rev-vdW-DF2": 5.7, "RPBE": null, "ωB97M-V": 4.4}, "spread_in_decades": 2.2}, {"celsius": 200, "log10_per_second": {"r²SCAN+rVV10": 7.4, "CCSD(T) on a cluster": 6.4, "HSE06-D3(BJ)": 5.6, "rev-vdW-DF2": 7.1, "RPBE": null, "ωB97M-V": 6.2}, "spread_in_decades": 1.8}, {"celsius": 300, "log10_per_second": {"r²SCAN+rVV10": 8.3, "CCSD(T) on a cluster": 7.5, "HSE06-D3(BJ)": 6.9, "rev-vdW-DF2": 8.1, "RPBE": null, "ωB97M-V": 7.3}, "spread_in_decades": 1.4}, {"celsius": 400, "log10_per_second": {"r²SCAN+rVV10": 9.0, "CCSD(T) on a cluster": 8.3, "HSE06-D3(BJ)": 7.7, "rev-vdW-DF2": 8.8, "RPBE": null, "ωB97M-V": 8.1}, "spread_in_decades": 1.3}]}]}, "notes": ["Where two minima follow each other on the path, the saddle between them wasn't located. They can differ in conformation or in bonding."], "states": {"about": "All of these are r²SCAN+rVV10's, unless a key names another method. An atom's number is its place in the cell, and a bonded neighbour is any atom within about 1.3 times the sum of the covalent radii, which at a saddle can be a mere contact. Energies count from the surface before the step, with any arriving gas far away. An imaginary wavenumber is from DFT's curvature along a direction that the optimiser's model gave, so its size is a lower limit. Stiff vibrations are the harmonic ones above 1300 cm⁻¹, of the atoms around the reacting bonds alone. A slab's gap and edges are those of the whole thin slab at its k-points, surface states and underside included, so they aren't the material's own. Where a molecule has no bound empty level, its LUMO is a state of its box. The dipole is the whole cell's, and is positive where its positive end is on top.", "in_order": [{"state": "the surface before the step", "is": "a minimum", "lengths_Å": {"H109–N122": 3.5, "O106–H109": 0.97, "Si112–N122": 1.76}, "stiff_vibrations_per_cm": [3592], "bonded_neighbours_Å": {"O106": "H109 0.97, Si82 1.63", "H109": "O106 0.97", "Si112": "O105 1.64, N122 1.76, C113 1.85, C117 1.85", "N122": "C121 1.47, C123 1.47, Si112 1.76"}, "bader_charges_e": {"O106": -1.47, "H109": 0.63, "Si112": 3.11, "N122": -1.48}, "gap_eV": {"r²SCAN+rVV10": 5.12, "HSE06-D3(BJ)": 5.95}, "band_edges_from_the_vacuum_eV": {"r²SCAN+rVV10": {"highest_filled": -6.12, "lowest_empty": -1.0}, "HSE06-D3(BJ)": {"highest_filled": -6.81, "lowest_empty": -0.86}}, "dipole_e_Å": 0.48}, {"state": "the arriving gas", "is": "a molecule of N₂H₄", "lengths_Å": {"N130–H132": 1.02}, "stiff_vibrations_per_cm": [1328, 1676, 3446, 3549], "bonded_neighbours_Å": {"N130": "H133 1.01, H132 1.02, N131 1.43", "H132": "N130 1.02"}, "bader_charges_e": {"N130": -0.69, "H132": 0.33}, "homo_lumo_gap_eV": {"r²SCAN+rVV10": 5.77, "HSE06-D3(BJ)": 6.32}}, {"state": "the adsorbed complex", "is": "a minimum off the path, the lowest that was found with the gas whole, which may lie at another site", "energy_eV": -0.88, "lengths_Å": {"N130–H132": 1.02, "N130–H104": 1.74, "N131–H111": 1.75}, "stiff_vibrations_per_cm": [1357, 1638, 3439, 3563, 3583], "bonded_neighbours_Å": {"H104": "O100 0.99", "H111": "O108 0.99", "N130": "H133 1.01, H132 1.02, N131 1.43", "N131": "H135 1.02, H134 1.02, N130 1.43", "H132": "N130 1.02"}, "bader_charges_e": {"H104": 0.65, "H111": 0.64, "N130": -0.71, "N131": -0.72, "H132": 0.39, "sum over the atoms from the gas": 0.1}, "gap_eV": {"r²SCAN+rVV10": 5.18, "HSE06-D3(BJ)": 5.77}, "dipole_e_Å": 0.93}, {"state": "the path's start", "is": "a minimum", "energy_eV": -0.15, "lengths_Å": {"Si112–N130": 4.37, "H132–O106": 6.67, "H109–N122": 1.69, "N130–H132": 1.01, "O106–H109": 1.02, "Si112–N122": 1.79}}, {"state": "saddle 1", "is": "a saddle", "energy_eV": -0.09, "lengths_Å": {"Si112–N130": 4.38, "H132–O106": 6.71, "H109–N122": 1.3, "N130–H132": 1.01, "O106–H109": 1.22, "Si112–N122": 1.83}, "angles_deg": {"H132–N130–Si112": 45, "N122–Si112–N130": 107, "N130–H132–O106": 49, "H109–O106–H132": 126, "O106–H109–N122": 167, "Si112–N122–H109": 124}, "imaginary_wavenumber_per_cm": 711, "stiff_vibrations_per_cm": [1345, 1472, 1532, 1678, 3448, 3531], "bonded_neighbours_Å": {"O106": "H109 1.22, Si82 1.60", "H109": "O106 1.22, N122 1.30", "Si112": "O105 1.64, N122 1.83, C117 1.84, C113 1.85", "N122": "H109 1.30, C123 1.48, C121 1.49, Si112 1.83", "N130": "H132 1.01, H133 1.02, N131 1.44", "H132": "N130 1.01"}, "bader_charges_e": {"O106": -1.54, "H109": 0.58, "Si112": 3.1, "N122": -1.42, "N130": -0.71, "H132": 0.36}, "gap_eV": {"r²SCAN+rVV10": 4.63, "HSE06-D3(BJ)": 5.61}, "dipole_e_Å": 0.38}, {"state": "intermediate 1", "is": "a minimum", "energy_eV": -0.18, "lengths_Å": {"Si112–N130": 4.41, "H132–O106": 6.46, "H109–N122": 1.06, "N130–H132": 1.01, "O106–H109": 1.71, "Si112–N122": 1.87}}, {"state": "intermediate 2", "is": "a minimum", "energy_eV": 0.06, "lengths_Å": {"Si112–N130": 3.13, "H132–O106": 1.89, "H109–N122": 1.03, "N130–H132": 1.03, "O106–H109": 3.24, "Si112–N122": 1.88}}, {"state": "saddle 2", "is": "a saddle", "energy_eV": 0.36, "lengths_Å": {"Si112–N130": 2.18, "H132–O106": 1.77, "H109–N122": 1.03, "N130–H132": 1.05, "O106–H109": 3.07, "Si112–N122": 1.97}, "angles_deg": {"H132–N130–Si112": 122, "N122–Si112–N130": 79, "N130–H132–O106": 160, "H109–O106–H132": 41, "O106–H109–N122": 137, "Si112–N122–H109": 105}, "imaginary_wavenumber_per_cm": 53, "stiff_vibrations_per_cm": [1340, 1353, 1436, 1487, 1677, 3001, 3295, 3380], "bonded_neighbours_Å": {"O106": "Si82 1.58", "H109": "N122 1.03", "Si112": "O105 1.64, C117 1.90, C113 1.90, N122 1.97, N130 2.18", "N122": "H109 1.03, C121 1.48, C123 1.49, Si112 1.97", "N130": "H133 1.02, H132 1.05, N131 1.45, Si112 2.18", "H132": "N130 1.05"}, "bader_charges_e": {"O106": -1.59, "H109": 0.46, "Si112": 3.06, "N122": -1.27, "N130": -0.89, "H132": 0.48}, "gap_eV": {"r²SCAN+rVV10": 5.32, "HSE06-D3(BJ)": 6.08}, "dipole_e_Å": 0.72}, {"state": "intermediate 3", "is": "a minimum", "energy_eV": 0.28, "lengths_Å": {"Si112–N130": 1.93, "H132–O106": 1.66, "H109–N122": 1.02, "N130–H132": 1.06, "O106–H109": 3.03, "Si112–N122": 2.1}}, {"state": "saddle 3", "is": "a saddle", "energy_eV": 0.41, "lengths_Å": {"Si112–N130": 1.88, "H132–O106": 1.18, "H109–N122": 1.02, "N130–H132": 1.34, "O106–H109": 3.08, "Si112–N122": 2.15}, "angles_deg": {"H132–N130–Si112": 134, "N122–Si112–N130": 84, "N130–H132–O106": 166, "H109–O106–H132": 48, "O106–H109–N122": 123, "Si112–N122–H109": 102}, "imaginary_wavenumber_per_cm": 510, "stiff_vibrations_per_cm": [1381, 1455, 1495, 1584, 3347, 3427], "bonded_neighbours_Å": {"O106": "H132 1.18, Si82 1.60", "H109": "N122 1.02", "Si112": "O105 1.68, N130 1.88, N122 2.15, C117 1.88, C113 1.92", "N122": "H109 1.02, C121 1.47, C123 1.47, Si112 2.15", "N130": "H133 1.02, H132 1.34, N131 1.46, Si112 1.88", "H132": "O106 1.18, N130 1.34"}, "bader_charges_e": {"O106": -1.54, "H109": 0.42, "Si112": 3.09, "N122": -1.17, "N130": -1.06, "H132": 0.58}, "gap_eV": {"r²SCAN+rVV10": 4.73, "HSE06-D3(BJ)": 5.51}, "dipole_e_Å": 0.29}, {"state": "intermediate 4", "is": "a minimum", "energy_eV": 0.38, "lengths_Å": {"Si112–N130": 1.84, "H132–O106": 1.04, "H109–N122": 1.02, "N130–H132": 1.6, "O106–H109": 3.24, "Si112–N122": 2.21}}, {"state": "the path's end", "is": "a minimum", "energy_eV": -0.15, "lengths_Å": {"Si112–N130": 1.78, "H132–O106": 1.02, "H109–N122": 1.01, "N130–H132": 1.7, "O106–H109": 6.41, "Si112–N122": 4.84}, "stiff_vibrations_per_cm": [1397, 1470, 2732, 3400, 3521], "bonded_neighbours_Å": {"O106": "H132 1.02, Si82 1.62", "H109": "N122 1.01", "Si112": "O105 1.65, N130 1.78, C117 1.84, C113 1.86", "N122": "H109 1.01, C123 1.45, C121 1.45", "N130": "H133 1.02, N131 1.45, Si112 1.78", "H132": "O106 1.02"}, "bader_charges_e": {"O106": -1.51, "H109": 0.36, "Si112": 3.11, "N122": -1.05, "N130": -1.14, "H132": 0.63}, "gap_eV": {"r²SCAN+rVV10": 3.47, "HSE06-D3(BJ)": 4.36}, "dipole_e_Å": 0.03}, {"state": "the surface after the step", "is": "a minimum", "lengths_Å": {"Si112–N130": 1.78, "H132–O106": 1.01, "N130–H132": 1.71}, "stiff_vibrations_per_cm": [1399, 2809, 3401], "bonded_neighbours_Å": {"O106": "H132 1.01, Si82 1.62", "Si112": "O105 1.65, N130 1.78, C117 1.84, C113 1.86", "N130": "H133 1.02, N131 1.45, Si112 1.78", "H132": "O106 1.01"}, "bader_charges_e": {"O106": -1.51, "Si112": 3.11, "N130": -1.14, "H132": 0.63}, "gap_eV": {"r²SCAN+rVV10": 5.29, "HSE06-D3(BJ)": 6.22}, "band_edges_from_the_vacuum_eV": {"r²SCAN+rVV10": {"highest_filled": -6.66, "lowest_empty": -1.36}, "HSE06-D3(BJ)": {"highest_filled": -7.44, "lowest_empty": -1.22}}, "dipole_e_Å": 0.15}, {"state": "the leaving gas", "is": "a molecule of C₂H₇N", "lengths_Å": {"H109–N122": 1.01}, "stiff_vibrations_per_cm": [1477, 3517], "bonded_neighbours_Å": {"H109": "N122 1.01", "N122": "H109 1.01, C121 1.45, C123 1.45"}, "bader_charges_e": {"H109": 0.34, "N122": -1.03}, "homo_lumo_gap_eV": {"r²SCAN+rVV10": 5.15, "HSE06-D3(BJ)": 5.61}}]}, "structures": {"about": "Positions in Å of the reacting groups and the atoms that hold them, with the vacuum along +z. The slab is periodic in its plane, so two bonded atoms may be printed a cell apart. The minima and saddles are r²SCAN+rVV10's.", "the path's start": "Si82 3.42 2.63 12.76; O105 6.86 -0.89 14.33; O106 3.23 1.79 14.13; H109 4.04 1.39 14.62; Si112 6.17 -0.60 15.80; C113 7.53 -0.41 17.05; C117 5.07 -2.00 16.27; C121 6.14 2.11 15.50; N122 5.26 0.94 15.70; C123 4.43 1.15 16.90; H124 6.79 1.95 14.64; H125 6.77 2.30 16.38; H126 5.53 2.99 15.31; H127 3.74 0.31 17.03; H128 3.84 2.06 16.78; H129 5.03 1.25 17.81; N130 10.41 0.43 15.57; N131 9.88 1.77 15.58; H132 9.77 -0.13 15.03; H133 11.31 0.41 15.09; H134 10.19 2.29 14.76; H135 10.28 2.24 16.38", "saddle 1": "Si82 3.40 2.58 12.77; O105 6.81 -0.85 14.32; O106 3.29 1.67 14.09; H109 4.25 1.28 14.73; Si112 6.10 -0.52 15.76; C113 7.42 -0.25 17.03; C117 4.97 -1.89 16.26; C121 6.09 2.20 15.39; N122 5.18 1.05 15.61; C123 4.39 1.29 16.84; H124 6.71 2.03 14.50; H125 6.76 2.35 16.24; H126 5.50 3.10 15.22; H127 3.67 0.49 16.98; H128 3.84 2.23 16.73; H129 5.03 1.37 17.72; N130 10.36 0.49 15.58; N131 9.81 1.82 15.57; H132 9.74 -0.08 15.03; H133 11.27 0.49 15.11; H134 10.10 2.33 14.74; H135 10.21 2.31 16.37", "saddle 2": "Si82 3.29 2.58 12.76; O105 6.92 -0.96 14.23; O106 3.01 1.64 14.00; H109 4.41 -0.85 15.12; Si112 6.73 -0.39 15.75; C113 8.02 0.96 16.12; C117 7.45 -1.67 16.95; C121 4.14 -0.58 17.13; N122 4.91 -1.12 15.98; C123 4.83 -2.60 15.95; H124 4.14 0.51 17.10; H125 4.60 -0.92 18.05; H126 3.11 -0.95 17.08; H127 5.46 -2.99 15.15; H128 3.79 -2.88 15.76; H129 5.15 -3.01 16.91; N130 5.52 1.31 15.14; N131 5.34 2.31 16.18; H132 4.56 1.21 14.75; H133 6.04 1.72 14.36; H134 4.84 3.09 15.76; H135 6.27 2.65 16.43", "saddle 3": "Si82 3.39 2.55 12.78; O105 6.93 -0.82 14.40; O106 3.20 1.72 14.14; H109 4.44 -0.97 14.98; Si112 6.63 0.11 15.76; C113 8.11 1.33 15.67; C117 7.00 -0.44 17.52; C121 3.89 -0.74 16.90; N122 4.88 -1.13 15.88; C123 5.12 -2.58 15.92; H124 3.69 0.33 16.83; H125 4.28 -0.96 17.89; H126 2.95 -1.29 16.75; H127 5.83 -2.86 15.16; H128 4.18 -3.12 15.75; H129 5.51 -2.87 16.90; N130 5.40 1.45 15.31; N131 5.21 2.34 16.45; H132 4.19 1.46 14.72; H133 5.88 1.98 14.57; H134 4.50 3.02 16.18; H135 6.07 2.86 16.59", "the path's end": "Si82 3.41 2.66 12.77; O105 6.83 -0.89 14.30; O106 3.26 1.86 14.17; H109 5.03 -4.25 14.99; Si112 6.44 -0.14 15.72; C113 8.02 0.17 16.65; C117 5.21 -1.13 16.67; C121 3.24 -4.29 15.96; N122 4.64 -4.63 15.84; C123 4.87 -6.06 15.88; H124 3.10 -3.22 15.80; H125 2.89 -4.53 16.97; H126 2.59 -4.83 15.25; H127 5.93 -6.27 15.72; H128 4.29 -6.63 15.13; H129 4.60 -6.45 16.87; N130 5.70 1.41 15.26; N131 5.54 2.21 16.46; H132 4.14 1.58 14.59; H133 6.18 1.93 14.52; H134 4.77 2.86 16.31; H135 6.38 2.77 16.61"}, "notes_on_the_results": {"doubts": ["The path's start lies 0.73 eV above the adsorbed complex. No path up to it was converged, so a higher saddle may lie there. Or a much easier way may start from that complex."]}, "run_times": ["search for the lowest product with the learned potential PET-MAD and D3(BJ), 2 runs (135 to 139 atoms): 748 to 847 s each on 16 vCPUs (AMD EPYC, Intel Xeon).", "first guesses at the step's saddles with the learned potential PET-MAD and D3(BJ), 2 runs (135 to 139 atoms): 473 to 621 s each on 16 vCPUs (AMD EPYC).", "relaxations with a learned potential, and not DFT, 3 runs (125 to 135 atoms): 56 to 60 s each on one shared H100.", "checks of the proposed structures with the learned potential PET-MAD and D3(BJ), 3 runs (135 to 139 atoms): 62 to 258 s each on 8 vCPUs (AMD EPYC, Intel Xeon).", "r²SCAN+rVV10 relaxation in our DFT code, with the learned potential PET-MAD choosing the steps, 16 runs (112 to 135 atoms): 32 to 154 s each on 16 vCPUs (AMD EPYC, Intel Xeon, Intel Xeon 6975P-C).", "r²SCAN+rVV10 single point in our DFT code, with a search for lower electronic states, 25 runs (112 to 135 atoms): 43 to 161 s each on 16 vCPUs (AMD EPYC, Intel Xeon).", "r²SCAN+rVV10 relaxation of a molecule in our DFT code, with the learned potential PET-MAD choosing the steps, 4 runs (6 to 27 atoms): 19 to 38 s each on 8 vCPUs (AMD EPYC, AMD EPYC 9755).", "r²SCAN+rVV10 single point of a molecule in our DFT code, with a search for lower electronic states, 4 runs (6 to 27 atoms): 15 to 40 s each on 8 vCPUs (AMD EPYC, AMD EPYC 9755).", "search for the step's paths with the learned potential PET-MAD and D3(BJ) (135 atoms): 3,352 s on 16 vCPUs (Intel Xeon).", "searches for saddles and their ends with a learned potential, and not DFT, 3 runs (135 atoms): 29 to 324 s each on one shared H100.", "turning groups about their bonds, with no energies: 2 s on 4 vCPUs (Intel Xeon).", "r²SCAN+rVV10 search for saddles and their ends in our DFT code, with the learned potential PET-MAD choosing the steps, 2 runs (135 atoms): 601 to 1,854 s each on 16 vCPUs (AMD EPYC, Intel Xeon).", "rev-vdW-DF2 single point in our DFT code, with a search for lower electronic states, 2 runs (125 to 129 atoms): 44 to 61 s each on 16 vCPUs (AMD EPYC, Intel Xeon).", "RPBE single point in our DFT code, with a search for lower electronic states, 2 runs (125 to 129 atoms): 42 to 56 s each on 16 vCPUs (AMD EPYC, Intel Xeon Platinum 8488C).", "HSE06-D3(BJ) single point in our DFT code, with a search for lower electronic states (125 atoms): 417 s on 16 vCPUs (Intel Xeon).", "ωB97M-V single point in our DFT code, with a search for lower electronic states (125 atoms): 967 s on 16 vCPUs (Intel Xeon).", "rev-vdW-DF2 single point of a molecule in our DFT code, with a search for lower electronic states, 2 runs (6 to 10 atoms): 16 to 17 s each on 8 vCPUs (AMD EPYC).", "RPBE single point of a molecule in our DFT code, with a search for lower electronic states, 2 runs (6 to 10 atoms): 7 to 12 s each on 8 vCPUs (AMD EPYC).", "HSE06-D3(BJ) single point of a molecule in our DFT code, with a search for lower electronic states, 2 runs (6 to 10 atoms): 19 to 21 s each on 8 vCPUs (AMD EPYC).", "ωB97M-V single point of a molecule in our DFT code, with a search for lower electronic states, 2 runs (6 to 10 atoms): 49 to 62 s each on 8 vCPUs (AMD EPYC).", "HSE06-D3(BJ) single point in our DFT code, with a search for lower electronic states (129 atoms): 18 s on one H200.", "ωB97M-V single point in our DFT code, with a search for lower electronic states (129 atoms): 28 s on one H200.", "rev-vdW-DF2 single points on 6 structures in our DFT code, with a search for lower electronic states (135 atoms): 551 s on 16 vCPUs (Intel Xeon).", "RPBE single points on 6 structures in our DFT code, with a search for lower electronic states (135 atoms): 351 s on 16 vCPUs (AMD EPYC).", "HSE06-D3(BJ) single points on 6 structures in our DFT code, with a search for lower electronic states (135 atoms): 1,018 s on 16 vCPUs (AMD EPYC).", "ωB97M-V single points on 6 structures in our DFT code, with a search for lower electronic states (135 atoms): 4,086 s on 16 vCPUs (AMD EPYC).", "r²SCAN+rVV10 force constants by finite differences in our DFT code, 7 runs (125 to 135 atoms): 477 to 2,222 s each on 16 vCPUs (AMD EPYC, AMD EPYC 9R45, Intel Xeon).", "r²SCAN+rVV10 force constants by finite differences in our DFT code, 2 runs (6 to 10 atoms): 80 to 103 s each on 8 vCPUs (AMD EPYC, Intel Xeon).", "single points of a molecule or a capped cluster in HSE06-D3(BJ), ωB97M-V, r²SCAN+rVV10, in a triple-zeta basis, in our DFT code, 9 runs (6 to 32 atoms): 4 to 93 s each on 8 vCPUs (AMD EPYC, Intel Xeon).", "CCSD(T) of a molecule or a capped cluster in a triple-zeta basis, with MP2 in a quadruple-zeta one, in our DFT code, 2 runs (22 to 26 atoms): 255 to 257 s each on 16 vCPUs (Intel Xeon).", "CCSD(T) of a molecule or a capped cluster in a triple-zeta basis, with MP2 in a quadruple-zeta one, in our DFT code, 2 runs (6 to 10 atoms): 6 to 14 s each on 8 vCPUs (AMD EPYC).", "CCSD(T) of a molecule or a capped cluster in a triple-zeta basis, with MP2 in a quadruple-zeta one, in our DFT code, 5 runs (32 atoms): 187 to 2,068 s each on 32 vCPUs (AMD EPYC 9755, Intel Xeon)."]}